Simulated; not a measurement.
{"formula": "CaPdAs", "space_group": "P6_3/mmc", "property": "relaxed structure and formation energy", "method": {"name": "r²SCAN", "program": "dft", "known_error": "On compounds other than oxides and halides in our tests, it missed measured formation enthalpies by 0.06 eV per atom and volumes by 1.6% on average. Its competing phases and elements may have used any of our builds. Put on one zero, their energies agreed within 0.13 meV per atom in nine of ten, but about one magnetic run in fifty ended in another state."}, "notes": ["A learned potential took the relaxation's first steps, and DFT finished it. No distortion of lower symmetry was looked for, except any that an order of spins or orbitals brings, so the crystal may be unstable against one.", "The hull is built from a list of measured and predicted phases of these elements, in the same method. Most of those were relaxed by a learned potential and then loosely by DFT, which in a few left the potential's cell as it was.", "In our tests the cohesive energies of 22 transition metals missed by 0.4 eV per atom on average, and a compound carries its elements' errors in proportion.", "The states at the Fermi level are averaged over about 0.1 eV.", "The formation energy is relative to fcc Ca, fcc Pd (ferromagnetic in r²SCAN, unlike the real metal; the moments lower that metal by about 10 meV per Pd atom) and black As (not its usual form)."], "structure": {"cell": {"a": 4.23, "c": 8.278}, "sites": [["Ca", "2a", 0, 0, 0], ["Pd", "2c", "1/3", "2/3", 0.25], ["As", "2d", "1/3", "2/3", 0.75]], "relaxed_in": "r²SCAN", "before_relaxation": {"source": "a calculated one from the Alexandria database", "space_group": "P6_3/mmc", "cell": {"a": 4.249, "c": 8.423}, "sites": [["Ca", "2a", 0, 0, 0], ["Pd", "2c", "1/3", "2/3", 0.25], ["As", "2d", "1/3", "2/3", 0.75]]}}, "values": {"formation_energy_eV_per_atom": -1.048, "energy_above_hull_meV_per_atom": 10, "cohesive_energy_eV_per_atom": 4.07, "band_gap_eV": 0.0, "states_at_fermi_level_per_eV_per_atom": 0.77, "unenhanced_sommerfeld_coefficient_mJ_per_K2_per_mol_of_atoms": 1.81, "density_g_per_cm3": 5.73, "volume_Å3_per_atom": 21.38, "magnetic_order": "none", "dimensions_of_bonding": 3, "is_polar": false, "nearest_neighbours_Å": {"Pd–As": 2.44, "Ca–Pd": 3.2}, "neighbours": {"Ca": "6 Pd at 3.20 Å and 6 As at 3.20 Å [CaAs₆ octahedron, angles 83 to 97°]", "Pd": "3 As at 2.44 Å and 6 Ca at 3.20 Å [PdAs₃ trigonal plane]", "As": "3 Pd at 2.44 Å and 6 Ca at 3.20 Å"}, "lowest_mixture_of_other_formulas": [{"formula": "Ca5Pd6As6", "space_group": "Pmma", "share_of_atoms": 0.63, "formation_energy_eV_per_atom": -0.997, "structure_is_by_analogy": true}, {"formula": "Ca3PdAs2", "space_group": "Pnma", "share_of_atoms": 0.222, "formation_energy_eV_per_atom": -1.222, "structure_is_from": "Alexandria"}, {"formula": "CaPd2As", "space_group": "Pnma", "share_of_atoms": 0.148, "formation_energy_eV_per_atom": -0.866, "structure_is_from": "Alexandria"}], "energy_above_that_mixture_meV_per_atom": -21}, "notes_on_the_results": {"notes": ["Through its 6 As, Ca shares faces with 2 Ca, edges with 6 Ca and 6 Pd, and corners with 12 Ca (Ca–As–Ca 135°) and 6 Pd. Through its 3 As, Pd shares edges with 6 Ca, and corners with 6 Ca and 6 Pd (Pd–As–Pd 120°).", "The crystal lies 10 meV per atom above another structure of this formula, one built by analogy with a form of BaPdAs, in space group P-6m2. That structure has a formation energy of −1.058 eV per atom and 21.2 Å³ per atom, and is listed with 3 atoms in its primitive cell. On its own mesh of k-points, that structure's gap is zero in r²SCAN.", "Another structure of this formula, in space group Pnma, lies 3 meV per atom above the crystal, which counts as a tie, and its volume is about 8% smaller.", "The relaxed crystal is itself among the listed phases, one built by analogy with a form of SrPdAs.", "Weak moments appear on a coarse mesh of k-points, but not on the finest."]}, "run_times": {"relaxation_and_ground_state": ["The learned potential PET-MAD, first guess at the structure, which DFT may not use (6 atoms): 11 s on 4 vCPUs (AMD EPYC).", "r²SCAN single point, 11 runs (6 atoms): from 8 s (405 k-points, light settings) to 51 s (864 k-points, spin-polarised) on 4 vCPUs (Intel Xeon), summing to 4.0 min.", "r²SCAN single point, 3 runs (12 atoms, spin-polarised, light settings): from 13 s (243 k-points) to 27 s (250 k-points) on 16 vCPUs (Intel Xeon), summing to 57 s.", "r²SCAN relaxation, 2 runs (6 atoms): 9 s (864 k-points, 5 steps) and 19 s (405 k-points, spin-polarised, 4 steps) on 16 vCPUs (Intel Xeon).", "r²SCAN single point with band energies (6 atoms, 405 k-points, bands at 158 k-points): 21 s on 4 vCPUs (Intel Xeon).", "Together these used 41 vCPU-minutes."]}}